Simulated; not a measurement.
{"formula": "LiGdO2", "space_group": "P2_1/c", "property": "relaxed structure and formation energy", "method": {"name": "r²SCAN", "program": "dft", "known_error": "On oxides and halides in our tests, it missed measured formation enthalpies by 0.07 eV per atom and volumes by 1% on average. Its competing phases and elements may have used any of our builds. Put on one zero, their energies agreed within 0.13 meV per atom in nine of ten, but about one magnetic run in fifty ended in another state."}, "notes": ["A learned potential took the relaxation's first steps, and DFT finished it. No distortion of lower symmetry was looked for, except any that an order of spins or orbitals brings, so the crystal may be unstable against one.", "The hull is built from a list of measured and predicted phases of these elements, in the same method. Most of those were relaxed by a learned potential and then loosely by DFT, which in a few left the potential's cell as it was.", "A label such as O1 counts that element's sites, in the structure's order.", "The formation energy is relative to bcc Li, ferromagnetic hcp Gd and O₂ molecules.", "The relaxed crystal is itself among the listed phases, one from the Materials Project.", "The gap in r²SCAN is typically 20 to 30% too narrow, by our tests.", "r²SCAN can choose the wrong magnetic order, or give one to a crystal that really has none."], "structure": {"cell": {"a": 6.364, "b": 6.094, "c": 6.505, "beta": 120.42}, "sites": [["Li", "4e", 0.1927, 0.1638, 0.4118], ["Gd", "4e", 0.2737, 0.6343, 0.5322], ["O", "4e", 0.0521, 0.6046, 0.7367], ["O", "4e", 0.476, 0.1867, 0.1289]], "relaxed_in": "r²SCAN", "before_relaxation": {"source": "a calculated one from the Open Quantum Materials Database", "space_group": "P2_1/c", "cell": {"a": 6.24, "b": 6.142, "c": 6.347, "beta": 119.3}, "sites": [["Li", "4e", 0.1987, 0.158, 0.4266], ["Gd", "4e", 0.2699, 0.6322, 0.5274], ["O", "4e", 0.0476, 0.6064, 0.7393], ["O", "4e", 0.4799, 0.1809, 0.1411]]}}, "values": {"formation_energy_eV_per_atom": -3.059, "energy_above_hull_meV_per_atom": 11, "cohesive_energy_eV_per_atom": 5.88, "band_gap_eV": 4.23, "gap_is_direct": true, "least_direct_gap_eV": 4.23, "density_g_per_cm3": 5.99, "volume_Å3_per_atom": 13.6, "magnetic_order": "antiferromagnetic", "kind_of_order_is_decided_in_this_method": true, "net_moment_μB_per_formula_unit": 0.0, "dimensions_of_bonding": 3, "is_polar": false, "nearest_neighbours_Å": {"Li–O": 1.87, "Gd–O": 2.24}, "neighbours": {"Li": "3 O (1 at 1.87, 1 at 1.93 and 1 at 1.96 Å) [LiO₃, with angles of 104, 108 and 147°]", "Gd": "6 O at 2.24 to 2.41 Å", "O1": "2 Li at 1.93 and 1.96 Å (156° apart) and 3 Gd (1 at 2.34, 1 at 2.39 and 1 at 2.41 Å)", "O2": "1 Li at 1.87 Å and 3 Gd (1 at 2.24, 1 at 2.25 and 1 at 2.33 Å)"}, "shortest_distances_of_other_pairs_Å": {"Li–Gd": 2.92, "Li–Li": 3.42, "Gd–Gd": 3.52}, "lowest_mixture_of_other_formulas": [{"formula": "Gd2O3", "space_group": "Ia-3", "share_of_atoms": 0.625, "formation_energy_eV_per_atom": -3.722, "structure_is_from": "the Materials Project"}, {"formula": "Li2O", "space_group": "Fm-3m", "share_of_atoms": 0.375, "formation_energy_eV_per_atom": -1.982, "structure_is_from": "the Materials Project"}], "energy_above_that_mixture_meV_per_atom": 10}, "notes_on_the_results": {"notes": ["Through its 3 O, Li shares edges with 2 Gd, and corners with 2 Li (Li–O–Li 156°) and 5 Gd. Through its 6 O, Gd shares edges with 2 Li and 4 Gd, and corners with 5 Li and 4 Gd (Gd–O–Gd 136 to 161°).", "The crystal lies 11 meV per atom above another structure of this formula, one from the Materials Project in space group Pnma. That structure has a formation energy of −3.070 eV per atom and 12.9 Å³ per atom, and is listed with 16 atoms in its primitive cell. On its own mesh of k-points, that structure's gap is 4.7 eV in r²SCAN (a full calculation may find another magnetic order, and a gap that differs by about 1 eV). The Materials Project or the COD lists a sample in that space group.", "The band gap is direct, at Γ."]}, "run_times": {"relaxation_and_ground_state": ["The learned potential PET-OMat, first guess at the structure, which DFT may not use (16 atoms): 12 s on 4 vCPUs (AMD EPYC).", "r²SCAN single point, 9 runs (16 atoms, spin-polarised): from 13 s to 34 s (both of those: 36 k-points, light settings) on 4 vCPUs (Intel Xeon), summing to 2.9 min.", "r²SCAN single point, 11 runs (spin-polarised): from 6 s (32 atoms, 18 k-points, light settings) to 29 s (16 atoms, 180 k-points) on 16 vCPUs, summing to 2.6 min.", "r²SCAN relaxation (16 atoms, 48 k-points, spin-polarised, 6 steps): 24 s on 16 vCPUs (Intel Xeon).", "r²SCAN single point with band energies, 2 runs (16 atoms, 180 k-points, spin-polarised): 25 s (bands at 14 k-points) and 42 s (bands at 111 k-points) on 16 vCPUs (Intel Xeon).", "Together these used 78 vCPU-minutes."]}}